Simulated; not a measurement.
{"formula": "Sr2TaN3", "space_group": "Cmc2_1", "property": "Pockels effect", "method": {"name": "r²SCAN perturbation theory for χ⁽²⁾, the Raman tensors, the Born charges and the vibrations at Γ, in a clamped cell at 0 K and at low optical frequency", "program": "The DFT code, with our own scripts for combining those by Veithen, Gonze and Ghosez's formula", "known_error": "In our tests on ten bulk crystals with gaps over 1.5 eV in r²SCAN, a main entry was typically 16% from the measured one and 0.6 to 1.3 times it, but three or four times off against films of AlN and GaN, and other entries were rougher."}, "notes": ["r is in Voigt's notation, with x, y and z along a, b and c. Symmetry gives the entries that aren't listed, and all change sign in the inverted crystal.", "Each largest value is over all polarisations of the light and directions of the field. The field's sense, which isn't given, is the one that makes r positive, and its parts' signs follow that.", "A field E changes the refractive index n by −n³rE/2.", "The values leave out spin–orbit coupling.", "The remaining notes are on the crystal's structure and ground state.", "The gap in r²SCAN is typically 20 to 30% too narrow, by our tests."], "structure": {"cell": {"a": 11.783, "b": 6.869, "c": 5.579}, "sites": [["Sr", "8b", 0.1612, 0.1703, 0], ["Ta", "4a", 0, 0.345, 0.4732], ["N", "4a", 0, 0.3933, 0.1271], ["N", "8b", 0.1366, 0.198, 0.5318]], "relaxed_in": "r²SCAN", "starting_structure": "a guess, made by putting other elements into another crystal's structure, and relaxing or resizing it with learned potentials"}, "values": {"largest_r_pm_per_V": 3.05, "largest_n3r_pm_per_V": 33.2, "largest_n3r_over_the_permittivity_along_the_field_pm_per_V": 2.58, "of_the_largest_r": {"light_polarised": "along c", "field": "along c", "electrons_part_pm_per_V": 1.85, "ions_part_pm_per_V": 1.2, "clamped_permittivity_along_the_field": 12.9, "vibrations_that_give_most": [{"frequency_cm-1": 133, "part_pm_per_V": 1.1, "kinetic_energy": "57% on Sr and 35% on Ta"}]}, "r_pm_per_V": {"r33": 3.05, "r23": -1.61, "r42": -1.52, "r13": -1.05, "r51": -0.61}, "electrons_parts_pm_per_V": {"r33": 1.85, "r23": -0.88, "r42": -0.86, "r13": -0.34, "r51": -0.34}, "ions_parts_pm_per_V": {"r33": 1.2, "r23": -0.73, "r42": -0.66, "r13": -0.71, "r51": -0.27}, "refractive_indices_for_light_polarised": {"along a": 2.21, "along b": 2.198, "along c": 2.216}}, "ground_state": {"method": "r²SCAN", "program": "dft", "energy_above_hull_meV_per_atom": 0, "magnetic_order": "none"}, "notes_on_the_results": {"notes": ["The electrons' response keeps r²SCAN's own gap, which is about 2.7 eV on its k-mesh, though a mesh can miss the band edges. The cell is clamped, as above its acoustic resonances, so the part that a piezoelectric strain adds is left out.", "The product n³r is largest for about the same light and field as r.", "The ratio of n³r to the clamped permittivity along the field is largest for about the same light and field as r."]}, "run_times": {"this_property": ["r²SCAN DFPT Raman tensors and χ⁽²⁾ with their ground state (12 atoms, 4×4×4 k-mesh, further k-points of its own for the field's response): 61 s on 16 vCPUs (AMD EPYC).", "r²SCAN DFPT Γ-point phonons, permittivity and Born charges with their ground state (12 atoms, 72 k-points, further k-points of its own for the field's response): 28 s on 16 vCPUs (AMD EPYC).", "Together these used 24 vCPU-minutes."]}}